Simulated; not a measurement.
{"formula": "Ga2O3", "space_group": "R-3c", "property": "point defect", "of": {"defect": "Mn on Ga's site"}, "method": {"name": "r²SCAN supercell at one k-point, searched from several starting structures in PBEsol, corrected for its size, and set against HSE06's band edges", "program": "VASP 6.6.1, with our DFT code for the band edges and the permittivity, and pydefect 0.10.1 for the correction", "known_error": "Twenty-nine levels of Ti to Cu, nearly all in tetrahedral semiconductors, were 0.2 eV from measured ones on average, but both in gaps of over 3.5 eV were 0.8 too high; formation energies were 0.5 eV off for Schottky and Frenkel pairs, nearly all in halides, and a like calculation of neutral oxygen vacancies was 0.8 eV off."}, "notes": ["Charges from +4 to −2 were calculated, in a supercell of 80 atoms whose images lie 10.0 Å apart. There, at one mean-value k-point, away from Γ, VASP relaxed 42 defect structures with PBEsol, and then, with r²SCAN, the best at each charge that the defect held. A relaxation stops, often at its first step in the second functional, once it is predicted to gain under 4 meV more in the first or 8 meV in the second, and that gain is counted. One that runs out of steps may have up to 50 meV left. The size correction (after Kumagai and Oba) uses a static permittivity of 12.3 to 18.0 by axis.", "Only the nearest neighbours are listed, so longer bonds may be left out.", "The remaining notes are on the crystal's structure and ground state.", "The measured crystal that matches it was made under high pressure, and may be only metastable at normal pressure.", "A real form can lie above another if it is made at high pressure or temperature. DFT can also misrank two forms, as r²SCAN puts rutile above anatase, and hcp Co above bcc.", "The gap in r²SCAN is typically 20 to 30% too narrow, by our tests."], "caution": "Some of these results are doubtful; see the notes after them.", "values": {"stable_charges": null, "transition_levels": null, "formation_energy_with_fermi_level_at_valence_band_top_eV": null, "formation_energy_with_fermi_level_in_mid_gap_eV": null}, "structure": {"cell": {"a": 4.985, "c": 13.441}, "sites": [["Ga", "12c", 0, 0, 0.1446], ["O", "18e", 0.3036, 0, 0.25]], "relaxed_in": "r²SCAN", "starting_structure": "a measured one from the Crystallography Open Database"}, "ground_state": {"method": "r²SCAN", "program": "our DFT code", "energy_above_hull_meV_per_atom": 18, "magnetic_order": "none"}, "notes_on_the_results": {"notes": ["The band edges are HSE06's, by our DFT code, 4.6 eV apart. Aligned by the mean electrostatic potential, HSE06's valence-band top lies 0.80 eV below r²SCAN's, and its conduction-band bottom 0.27 eV above r²SCAN's, whose gap is 3.55 eV with the supercell's settings. Unless it is said below, a deep level stays put while those edges move, so its depth changes by that edge's shift.", "The defect's levels aren't settled, since at a charge of −1 a run didn't finish or didn't settle.", "The study goes on without counting those runs of the defect, so none of the numbers below is settled. As the Fermi level rises through the gap, the defect's charge goes from +3 to +2, then +1, then 0. (+3/+2) lies 0.08 eV above the valence-band top and 4.55 eV below the conduction-band bottom. (+2/+1) lies 0.40 eV above the valence-band top and 4.22 eV below the conduction-band bottom. (+1/0) lies 3.04 eV above the valence-band top and 1.58 eV below the conduction-band bottom.", "At a charge of +3, with one unpaired electron and 64% of the atoms' spin on one Mn, it has 6 O at 1.75 to 1.99 Å, where Ga had 6 O at 1.93 to 2.07 Å. At a charge of +2, with two unpaired electrons and 80% of the atoms' spin on one Mn, it has 6 O at 1.81 to 1.98 Å, where Ga had 6 O at 1.93 to 2.07 Å. At a charge of +1, with three unpaired electrons and 93% of the atoms' spin on one Mn, it has 6 O at 1.88 to 1.97 Å, where Ga had 6 O at 1.93 to 2.07 Å. At a charge of 0, with four unpaired electrons and 93% of the atoms' spin on one Mn, it has 6 O at 1.90 to 2.13 Å, where Ga had 6 O at 1.93 to 2.07 Å.", "Formation energy, not settled: −0.41 eV with the Fermi level in mid-gap (−3.20 eV at the valence-band top and 0.32 eV at the conduction-band bottom), under the conditions of growth that favour the defect most, with chemical potentials, counted from the elements at 0 K, of −2.27 eV for Mn and −2.26 eV for Ga, in equilibrium with solid Mn₃O₄ and solid Mn₅O₈ from the Materials Project. Where the energy is below zero, the defect would form until it had moved the Fermi level.", "At a charge of 0 the defect can capture a hole from the valence-band top, which frees 3.04 eV. Its luminescence isn't settled, since its levels aren't, so these numbers are only for information. The atoms then move, by 1.7 amu^½ Å in mass-weighted distance, and give 1.14 eV to phonons, so the emission peaks at 1.89 eV. Of that relaxation, 0.37 eV is the correction for the cell's size, mostly for the ions' polarisation beyond it. The motion and its forces are only those within the cell. By the forces that set off that motion, the phonons' mean energy is 64 meV, and so the Huang–Rhys factor is 18. That makes the band 0.64 eV wide at half its height in the cold, and 0.69 eV at 300 K. The two states' parabolas cross 0.78 eV up, which is the classical barrier to capture without light. Any error in HSE06's gap passes into these energies.", "At a charge of −1 at least one starting structure didn't settle, or rearranged the whole cell, and is left out. Where Mn has a partly filled d or f shell, its levels are less sure, since r²SCAN misplaces such a shell. That near the valence-band top, and at so high a charge, (+3/+2) may not lie in the gap at all, given the error of the correction for the cell's size.", "The remaining notes are on the crystal's structure and ground state.", "The crystal lies 18 meV per atom above another structure of this formula, a measured one (COD 2004987) in space group C2/m."]}, "run_times": {"this_property": ["Our DFT code, r²SCAN single point (10 atoms, 98 k-points): 4 s on 4 vCPUs (AMD EPYC).", "Our DFT code, HSE06 single point with band energies (10 atoms, 4×4×4 k-mesh, bands at 1 k-point): 14 s on 16 vCPUs (AMD EPYC).", "Our DFT code, r²SCAN single point with band energies (10 atoms, 6×6×6 k-mesh, bands at 4 k-points): 6 s on 4 vCPUs (AMD EPYC).", "Our DFT code, r²SCAN DFPT Γ-point phonons, permittivity and Born charges with their ground state (10 atoms, 98 k-points, 98-point k-mesh for the density and further k-points of its own for the field's response): 11 s on 16 vCPUs (AMD EPYC).", "pydefect, finite-size charge corrections, 40 runs: 2 to 4 s each on 4 vCPUs, summing to 92 s.", "Its runs, timed or not, include those on the perfect crystal, and any on an element, but not those behind its hull of competing phases."]}}